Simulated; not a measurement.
{"formula": "Ba2InTeSe5", "space_group": "Cmc2_1", "property": "electric field gradients and quadrupole couplings", "method": {"name": "r²SCAN+rVV10", "program": "dft", "known_error": "In our tests on 74 crystals, 83 quadrupole couplings of various elements lay typically 10% from the measured ones, and within 25% four times in five, though small ones can be far off."}, "notes": ["The gradients are for atoms at rest. Vzz is the tensor's principal value of largest size. A coupling is the size of eQVzz/h, for the isotope's tabulated quadrupole moment Q (Stone, IAEA, INDC(NDS)-0833, 2021). A site's number counts its element's sites in the structure's order.", "Spin–orbit coupling is left out, which can move the gradients at and beside In and Te. In our tests it moved some heavy elements' by next to nothing, and Bi's in Bi₂Se₃ by over half."], "caution": "Some of these results are doubtful; see the notes after them.", "values": {"sites": {"Ba1": {"Vzz_1e21_V_per_m2": 4.95, "asymmetry": 0.39, "isotope": "137Ba", "quadrupole_coupling_size_MHz": 28.3, "highest_NQR_line_MHz": 14.5}, "Ba2": {"Vzz_1e21_V_per_m2": 5.61, "asymmetry": 0.31, "isotope": "137Ba", "quadrupole_coupling_size_MHz": 32.0, "highest_NQR_line_MHz": 16.3}, "In": {"Vzz_1e21_V_per_m2": -3.03, "asymmetry": 0.42, "Vzz_axis": "at 25° to its shortest bond (to Se)", "isotope": "115In", "quadrupole_coupling_size_MHz": 56.5, "highest_NQR_line_MHz": 9.29}, "Te": {"Vzz_1e21_V_per_m2": -56.1, "asymmetry": 0.17}, "Se1": {"Vzz_1e21_V_per_m2": 20.4, "asymmetry": 0.51}, "Se2": {"Vzz_1e21_V_per_m2": 40.7, "asymmetry": 0.72}, "Se3": {"Vzz_1e21_V_per_m2": 19.0, "asymmetry": 0.14}, "Se4": {"Vzz_1e21_V_per_m2": 41.6, "asymmetry": 0.03}, "Se5": {"Vzz_1e21_V_per_m2": 21.6, "asymmetry": 0.07}}}, "structure": {"cell": {"a": 4.536, "b": 18.713, "c": 12.895}, "sites": [["Ba", "4a", 0, 0.106, 0], ["Ba", "4a", 0, 0.1345, 0.3819], ["In", "4a", 0, 0.4337, 0.2507], ["Te", "4a", 0, 0.221, 0.6563], ["Se", "4a", 0, 0.0502, 0.6415], ["Se", "4a", 0, 0.2811, 0.0465], ["Se", "4a", 0, 0.3122, 0.3482], ["Se", "4a", 0, 0.3571, 0.6895], ["Se", "4a", 0, 0.4877, 0.9148]], "relaxed_in": "r²SCAN+rVV10", "starting_structure": "a calculated one from the Alexandria database"}, "ground_state": {"method": "r²SCAN+rVV10", "program": "dft", "energy_above_hull_meV_per_atom": 45, "magnetic_order": "none"}, "notes_on_the_results": {"notes": ["By Löwdin's projections, In's p orbital along the axis of Vzz holds 0.54 electrons, and the two across it 0.54 each on average. These counts move charge from anions to cations, so they compare only between sites with like neighbours, and to about 0.03 electron. In our tests an imbalance of under 0.2 electron followed the gradient poorly.", "At Ba1, Ba2, Te, Se1, Se2, Se3, Se4 and Se5, a coarser mesh of k-points may change the gradient by up to a quarter, or by 0.04 × 10²¹ V/m² where it is small."]}, "run_times": {"this_property": ["r²SCAN+rVV10 single point with electric field gradients, 2 runs (18 atoms): 49 s (180 k-points) and 66 s (432 k-points) on 16 vCPUs (Intel Xeon).", "r²SCAN+rVV10 single point (18 atoms, 180 k-points): 33 s on 16 vCPUs (AMD EPYC).", "Together these used 39 vCPU-minutes."]}}